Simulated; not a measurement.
{"material": "LaScO₃/LaGa₀.₇₅Sc₀.₂₅O₃ on LaGa₀.₇₅Sc₀.₂₅O₃(001)", "family": "junctions of perovskite oxides", "design": {"substrate": "LaGa0.75Sc0.25O3", "face": "001", "first": "LaScO3", "second": "LaGa0.75Sc0.25O3"}, "junction": "LaScO₃/LaGa₀.₇₅Sc₀.₂₅O₃ on LaGa₀.₇₅Sc₀.₂₅O₃(001)", "structure": "perovskite", "substrate": "LaGa₀.₇₅Sc₀.₂₅O₃", "face": "(001)", "method": {"program": "dft", "version": "0.2.0 for most permittivities and relaxations of superlattices", "settings": "PAW at 520 eV. Each layer is relaxed in r²SCAN as a strained bulk crystal. Its band edges are those of a dielectric-dependent hybrid, which is PBE0 with its share of exact exchange set once to the inverse of the layer's electronic permittivity in r²SCAN. r²SCAN adds the shifts from a finer k-mesh and from spin–orbit coupling. The potentials at the atoms of an r²SCAN superlattice line up the two layers, whose middles are held while the interfaces relax, and the barriers are the mean of its two interfaces'."}, "check_against_measurements": {"summary": "The barrier for holes was compared with five measured junctions (Schafranek et al., 2011; Treske et al., 2015; Baniecki et al., 2017; Kim et al., 2019; Hoffmann et al., 2026), which are too few for a verdict. Two of the five are photoemission values that their authors think 0.3 and 0.4 eV too small, and two more junctions were left out since laboratories disagree. Its mean error was 0.58 eV in a value, more than the measured values' mean size of 0.34 eV, and 0.43 eV in a change between two junctions, which beats predicting no change (0.73 eV) only through one of the five. Two barriers calculated as 1.1 eV were measured as 0.16 and 0.30 eV, and one calculated as −0.54 eV as 0.15 eV. HSE06, which hadn't been chosen beforehand, did better on the same five, with 0.37 eV in a value and 0.16 eV in a change. The barrier for electrons did worse than predicting no change, with a mean error of 1.2 eV on six junctions, whose values were derived from valence offsets and gaps, or from tunnelling fits that their authors call underestimates (Kim et al., 2017 and 2019; Cho et al., 2021). Alloys and the gaps are unchecked.", "properties": {"barrier for holes": {"bar": "missed, with too few cases, an error in a change of 0.43 eV, against a bar of 0.35 and 0.73 for predicting no change, and an error in a value of 0.58 eV, against a bar of 0.17", "least_change_taken_as_resolved": "0.75 eV"}}, "failed": {"barrier for electrons": "an error in a change of 0.83 eV, against a bar of 0.13 and 0.27 for predicting no change"}}, "warnings": "An alloy is one small ordered cell, the interfaces are undoped, and the atoms don't vibrate. Whether a layer could be grown, or would relax its strain, separate or take another structure, is untested. Each bulk layer keeps a centre of inversion, so a ferroelectric is calculated unpolarised. The superlattice's free planes can polarise. In five junctions with a titanate, barring their moves in the plane changed the r²SCAN line-up by up to 0.05 eV. Relaxed in the DFT code's r²SCAN, eleven alloys' lattice constants lay from 0.1% below to 0.8% above the interpolated ones, so an alloy's strains can be out by that much. Two B cations in equal amounts are in rock-salt order, whose gap may be far from a random alloy's. The layers share an AO plane at one interface and a BO₂ plane at the other, and the barriers are the mean of the two. Those planes leave no charge even where the cations' valences differ, so any electron gas is left out.", "definitions": "The barrier for electrons is the second layer's conduction edge less the first's, and that for holes is the first's valence edge less the second's. Of the four methods, the last is the result, and the only one that the check against measurements speaks of. The substrate only sets the lattice in the plane. Strain is positive under tension, against a lattice that in an alloy is interpolated linearly between calculated ones.", "barriers_from_the_first_layer_into_the_second_eV": {"r²SCAN": {"electrons": 0.434, "holes": 0.031}, "HSE06": {"electrons": 0.18, "holes": 0.06}, "dielectric-dependent hybrid": {"electrons": 0.191, "holes": 0.064}, "that hybrid with spin–orbit coupling": {"electrons": 0.19, "holes": 0.066}}, "calculated_alignment": "between straddling and staggered, as one barrier is under 0.1 eV", "layers": [{"material": "LaScO₃", "is_an_ordered_model_of_an_alloy": false, "strains_along_the_cell_vectors_in_the_plane_percent": [-2.93, -2.93], "principal_strains_in_the_plane_percent": [-2.93, -2.93], "strain_along_the_growth_percent": 2.55, "mean_bonds_A": {"Sc–O": 2.08}, "mean_B_O_B_angles_degrees": {"in the plane": 147.7, "across the plane": 151.8}, "electronic_permittivity_r2scan": 4.66, "share_of_exact_exchange": 0.215, "orbitals_of_the_edges_r2scan": {"valence": {"O 2p": 0.958, "Sc 3p": 0.005, "La 5p": 0.011, "La 5d": 0.019, "La 4f": 0.006}, "conduction": {"O 2p": 0.029, "Sc 3d": 0.633, "La 5d": 0.121, "La 4f": 0.216}}, "gap_eV": {"r²SCAN": 4.499, "HSE06": 5.824, "dielectric-dependent hybrid": 6.212, "that hybrid with spin–orbit coupling": 6.212}, "structure_before_relaxing_A": {"symbols": ["O", "O", "O", "O", "O", "O", "O", "O", "O", "O", "O", "O", "Sc", "Sc", "Sc", "Sc", "La", "La", "La", "La"], "cell": [[5.565, 0.0, 0.0], [0.0, 5.565, 0.0], [0.0, 0.0, 8.252969]], "positions": [[1.252125, 1.530375, -0.206342], [4.034625, 1.252125, 0.206342], [1.530375, 4.312875, -0.206342], [4.312875, 4.034625, 0.206342], [0.278226, 0.0, 2.063242], [2.504274, 2.7825, 2.063242], [1.252125, 1.530375, 4.332826], [4.034625, 1.252125, 3.920143], [1.530375, 4.312875, 4.332826], [4.312875, 4.034625, 3.920143], [-0.278226, 0.0, 6.189727], [3.060726, 2.7825, 6.189727], [0.0, 0.0, 0.0], [2.7825, 2.7825, 0.0], [0.0, 0.0, 4.126485], [2.7825, 2.7825, 4.126485], [2.7825, 0.0, 2.063242], [0.0, 2.7825, 2.063242], [2.7825, 0.0, 6.189727], [0.0, 2.7825, 6.189727]]}, "structure_after_relaxing_A": {"symbols": ["O", "O", "O", "O", "O", "O", "O", "O", "O", "O", "O", "O", "Sc", "Sc", "Sc", "Sc", "La", "La", "La", "La"], "cell": [[5.565, 0.0, 0.0], [0.0, 5.565, 0.0], [0.0, 0.0, 8.313471]], "positions": [[1.123554, 1.661292, 7.888526], [3.906054, 1.121208, 0.424945], [1.658946, 4.443792, 7.888526], [4.441446, 3.903708, 0.424945], [0.505308, 0.130013, 2.078368], [2.277192, 2.912513, 2.078368], [1.123554, 1.661292, 4.581681], [3.906054, 1.121208, 3.731791], [1.658946, 4.443792, 4.581681], [4.441446, 3.903708, 3.731791], [5.059692, -0.130013, 6.235103], [3.287808, 2.652487, 6.235103], [0.0, 0.0, -0.0], [2.7825, 2.7825, -0.0], [0.0, 0.0, 4.156736], [2.7825, 2.7825, 4.156736], [2.845776, -0.208263, 2.078368], [-0.063276, 2.574237, 2.078368], [2.719224, 0.208263, 6.235103], [0.063276, 2.990763, 6.235103]]}}, {"material": "LaGa₀.₇₅Sc₀.₂₅O₃", "is_an_ordered_model_of_an_alloy": true, "strains_along_the_cell_vectors_in_the_plane_percent": [0.0, 0.0], "principal_strains_in_the_plane_percent": [0.0, 0.0], "strain_along_the_growth_percent": 0.07, "mean_bonds_A": {"Ga–O": 1.991, "Sc–O": 2.07}, "mean_B_O_B_angles_degrees": {"in the plane": 156.7, "across the plane": 155.6}, "electronic_permittivity_r2scan": 4.63, "share_of_exact_exchange": 0.216, "orbitals_of_the_edges_r2scan": {"valence": {"O 2p": 0.957, "Ga 3d": 0.007, "La 5p": 0.021, "La 5d": 0.009}, "conduction": {"O 2s": 0.011, "O 2p": 0.026, "Ga 4p": 0.007, "Sc 3d": 0.277, "La 5d": 0.171, "La 4f": 0.508}}, "gap_eV": {"r²SCAN": 4.964, "HSE06": 6.063, "dielectric-dependent hybrid": 6.467, "that hybrid with spin–orbit coupling": 6.467}, "structure_before_relaxing_A": {"symbols": ["O", "O", "O", "O", "O", "O", "O", "O", "O", "O", "O", "O", "Ga", "Ga", "Ga", "Sc", "La", "La", "La", "La"], "cell": [[5.565, 0.0, 0.0], [0.0, 5.565, 0.0], [0.0, 0.0, 7.87]], "positions": [[1.252125, 1.530375, -0.196752], [4.034625, 1.252125, 0.196752], [1.530375, 4.312875, -0.196752], [4.312875, 4.034625, 0.196752], [0.278247, 0.0, 1.9675], [2.504253, 2.7825, 1.9675], [1.252125, 1.530375, 4.131752], [4.034625, 1.252125, 3.738248], [1.530375, 4.312875, 4.131752], [4.312875, 4.034625, 3.738248], [-0.278247, 0.0, 5.9025], [3.060747, 2.7825, 5.9025], [0.0, 0.0, 0.0], [2.7825, 2.7825, 0.0], [0.0, 0.0, 3.935], [2.7825, 2.7825, 3.935], [2.7825, 0.0, 1.9675], [0.0, 2.7825, 1.9675], [2.7825, 0.0, 5.9025], [0.0, 2.7825, 5.9025]]}, "structure_after_relaxing_A": {"symbols": ["O", "O", "O", "O", "O", "O", "O", "O", "O", "O", "O", "O", "Ga", "Ga", "Ga", "Sc", "La", "La", "La", "La"], "cell": [[5.565, 0.0, 0.0], [0.0, 5.565, 0.0], [-0.015183, -0.00284, 7.875495]], "positions": [[1.232048, 1.529903, 7.554935], [4.036533, 1.244214, 0.319417], [1.513284, 4.317946, 7.556078], [4.317769, 4.032257, 0.32056], [0.429571, 0.082294, 1.942813], [2.374126, 2.84961, 1.904235], [1.129608, 1.570903, 4.2488], [3.998713, 1.142539, 3.62128], [1.551104, 4.419621, 4.254214], [4.420209, 3.991257, 3.626695], [5.120246, -0.085134, 5.932682], [3.175691, 2.71255, 5.97126], [0.0, -0.0, 0.0], [2.7825, 2.7825, 0.0], [-0.007591, -0.00142, 3.937747], [2.774909, 2.78108, 3.937747], [2.821283, -0.144652, 1.930739], [-0.03372, 2.616197, 1.938371], [2.728534, 0.141812, 5.944756], [0.018537, 2.945963, 5.937123]]}}], "superlattice": {"thicknesses_A": {"LaGa₀.₇₅Sc₀.₂₅O₃": 21.7, "LaScO₃": 27.0}, "atoms_held": [1, 3, 6, 8, 11, 14, 17, 20, 23, 26, 29, 31, 34, 36, 39, 42, 45, 48, 51, 53, 56, 59, 63, 66, 70, 73, 76, 79, 82, 85, 89, 92, 95, 98, 102, 105, 108, 111, 115, 118], "structure_before_relaxing_A": {"symbols": ["O", "O", "O", "O", "O", "O", "O", "O", "O", "O", "O", "O", "O", "O", "O", "O", "O", "O", "O", "O", "O", "O", "O", "O", "O", "O", "O", "O", "O", "O", "O", "O", "O", "Ga", "Ga", "Ga", "Ga", "Ga", "Ga", "Ga", "Ga", "Sc", "Sc", "Sc", "La", "La", "La", "La", "La", "La", "La", "La", "La", "La", "La", "O", "O", "O", "O", "O", "O", "O", "O", "O", "O", "O", "O", "O", "O", "O", "O", "O", "O", "O", "O", "O", "O", "O", "O", "O", "O", "O", "O", "O", "O", "O", "O", "O", "O", "O", "O", "O", "O", "O", "Sc", "Sc", "Sc", "Sc", "Sc", "Sc", "Sc", "Sc", "Sc", "Sc", "Sc", "Sc", "Sc", "La", "La", "La", "La", "La", "La", "La", "La", "La", "La", "La", "La", "La"], "cell": [[5.565, 0.0, 0.0], [0.0, 5.565, 0.0], [-0.041753, -0.00781, 48.676392]], "positions": [[1.205478, 1.524933, 48.355832], [1.232048, 1.529903, 7.554935], [1.216865, 1.527063, 15.43043], [4.02135, 1.241374, 8.194912], [4.006167, 1.238534, 16.070407], [1.486714, 4.312976, 48.356975], [1.513284, 4.317946, 7.556078], [1.498101, 4.315106, 15.431573], [4.302586, 4.029417, 8.196055], [4.287403, 4.026577, 16.07155], [0.429571, 0.082294, 1.942813], [0.414388, 0.079454, 9.818308], [0.399205, 0.076614, 17.693803], [2.374126, 2.84961, 1.904235], [2.358943, 2.84677, 9.77973], [2.34376, 2.84393, 17.655225], [1.129608, 1.570903, 4.2488], [1.114425, 1.568063, 12.124295], [1.099242, 1.565223, 19.99979], [3.998713, 1.142539, 3.62128], [3.98353, 1.139699, 11.496775], [3.968347, 1.136859, 19.37227], [1.551104, 4.419621, 4.254214], [1.535921, 4.416781, 12.129709], [1.520738, 4.413941, 20.005204], [4.420209, 3.991257, 3.626695], [4.405026, 3.988417, 11.50219], [4.389843, 3.985577, 19.377685], [5.120246, 5.479866, 5.932682], [5.105063, 5.477026, 13.808177], [3.175691, 2.71255, 5.97126], [3.160508, 2.70971, 13.846755], [3.145325, 2.70687, 21.72225], [-0.0, -0.0, 0.0], [5.549817, 5.56216, 7.875495], [5.534634, 5.55932, 15.75099], [2.767317, 2.77966, 7.875495], [2.752134, 2.77682, 15.75099], [5.557409, 5.56358, 3.937747], [5.542226, 5.56074, 11.813242], [5.527043, 5.5579, 19.688737], [2.774909, 2.78108, 3.937747], [2.759726, 2.77824, 11.813242], [2.744543, 2.7754, 19.688737], [2.821283, 5.420348, 1.930739], [2.8061, 5.417508, 9.806234], [2.790917, 5.414668, 17.681729], [5.53128, 2.616197, 1.938371], [5.516097, 2.613357, 9.813866], [5.500914, 2.610517, 17.689361], [2.728534, 0.141812, 5.944756], [2.713351, 0.138972, 13.820251], [0.018537, 2.945963, 5.937123], [0.003354, 2.943123, 13.812618], [-0.011829, 2.940283, 21.688113], [1.081801, 1.653482, 23.311034], [1.081801, 1.653482, 31.624505], [1.081801, 1.653482, 39.937976], [3.864301, 1.113398, 24.160924], [3.864301, 1.113398, 32.474395], [3.864301, 1.113398, 40.787866], [3.906054, 1.121208, 0.424945], [1.617193, 4.435982, 23.311034], [1.617193, 4.435982, 31.624505], [1.617193, 4.435982, 39.937976], [4.399693, 3.895898, 24.160924], [4.399693, 3.895898, 32.474395], [4.399693, 3.895898, 40.787866], [4.441446, 3.903708, 0.424945], [0.463555, 0.122203, 25.814347], [0.463555, 0.122203, 34.127818], [0.463555, 0.122203, 42.441289], [2.235439, 2.904703, 25.814347], [2.235439, 2.904703, 34.127818], [2.235439, 2.904703, 42.441289], [1.081801, 1.653482, 28.31766], [1.081801, 1.653482, 36.631131], [1.081801, 1.653482, 44.944602], [3.864301, 1.113398, 27.46777], [3.864301, 1.113398, 35.781241], [3.864301, 1.113398, 44.094712], [1.617193, 4.435982, 28.31766], [1.617193, 4.435982, 36.631131], [1.617193, 4.435982, 44.944602], [4.399693, 3.895898, 27.46777], [4.399693, 3.895898, 35.781241], [4.399693, 3.895898, 44.094712], [5.017939, 5.427177, 21.657611], [5.017939, 5.427177, 29.971082], [5.017939, 5.427177, 38.284553], [5.017939, 5.427177, 46.598024], [3.246055, 2.644677, 29.971082], [3.246055, 2.644677, 38.284553], [3.246055, 2.644677, 46.598024], [5.523247, 5.55719, 23.735979], [5.523247, 5.55719, 32.04945], [5.523247, 5.55719, 40.362921], [2.740747, 2.77469, 23.735979], [2.740747, 2.77469, 32.04945], [2.740747, 2.77469, 40.362921], [2.7825, 2.7825, -0.0], [5.523247, 5.55719, 27.892715], [5.523247, 5.55719, 36.206186], [5.523247, 5.55719, 44.519657], [2.740747, 2.77469, 27.892715], [2.740747, 2.77469, 36.206186], [2.740747, 2.77469, 44.519657], [2.804023, 5.348927, 25.814347], [2.804023, 5.348927, 34.127818], [2.804023, 5.348927, 42.441289], [5.459971, 2.566427, 25.814347], [5.459971, 2.566427, 34.127818], [5.459971, 2.566427, 42.441289], [2.677471, 0.200453, 21.657611], [2.677471, 0.200453, 29.971082], [2.677471, 0.200453, 38.284553], [2.677471, 0.200453, 46.598024], [0.021523, 2.982953, 29.971082], [0.021523, 2.982953, 38.284553], [0.021523, 2.982953, 46.598024]]}, "structure_after_relaxing_A": {"symbols": ["O", "O", "O", "O", "O", "O", "O", "O", "O", "O", "O", "O", "O", "O", "O", "O", "O", "O", "O", "O", "O", "O", "O", "O", "O", "O", "O", "O", "O", "O", "O", "O", "O", "Ga", "Ga", "Ga", "Ga", "Ga", "Ga", "Ga", "Ga", "Sc", "Sc", "Sc", "La", "La", "La", "La", "La", "La", "La", "La", "La", "La", "La", "O", "O", "O", "O", "O", "O", "O", "O", "O", "O", "O", "O", "O", "O", "O", "O", "O", "O", "O", "O", "O", "O", "O", "O", "O", "O", "O", "O", "O", "O", "O", "O", "O", "O", "O", "O", "O", "O", "O", "Sc", "Sc", "Sc", "Sc", "Sc", "Sc", "Sc", "Sc", "Sc", "Sc", "Sc", "Sc", "Sc", "La", "La", "La", "La", "La", "La", "La", "La", "La", "La", "La", "La", "La"], "cell": [[5.565, 0.0, 0.0], [0.0, 5.565, 0.0], [-0.041753, -0.00781, 48.676392]], "positions": [[1.11, 1.547529, 48.248101], [1.232048, 1.529903, 7.554935], [1.219719, 1.525488, 15.427103], [4.02135, 1.241374, 8.194912], [4.010081, 1.241298, 16.063575], [1.508634, 4.400099, 48.234648], [1.513284, 4.317946, 7.556078], [1.496825, 4.313637, 15.427728], [4.302586, 4.029417, 8.196055], [4.286519, 4.028914, 16.065198], [0.474789, 0.095539, 1.925402], [0.414388, 0.079454, 9.818308], [0.408284, 0.077779, 17.690694], [2.343638, 2.874124, 1.925417], [2.358943, 2.84677, 9.77973], [2.33816, 2.845499, 17.65023], [1.142241, 1.561882, 4.261012], [1.114425, 1.568063, 12.124295], [1.109911, 1.558409, 20.013732], [4.012774, 1.144499, 3.602531], [3.98353, 1.139699, 11.496775], [3.980152, 1.152952, 19.333266], [1.554494, 4.413826, 4.275377], [1.535921, 4.416781, 12.129709], [1.510455, 4.406631, 20.019724], [4.426683, 3.991141, 3.608679], [4.405026, 3.988417, 11.50219], [4.377436, 3.999823, 19.341295], [5.118188, 5.478396, 5.929871], [5.105063, 5.477026, 13.808177], [3.183702, 2.711137, 5.974445], [3.160508, 2.70971, 13.846755], [3.211313, 2.660528, 21.713789], [-0.00425, -0.006594, -0.076561], [5.549817, 5.56216, 7.875495], [5.537048, 5.560017, 15.748359], [2.767317, 2.77966, 7.875495], [2.751962, 2.77801, 15.748183], [5.571767, 5.557086, 3.928408], [5.542226, 5.56074, 11.813242], [5.515644, 5.562286, 19.68294], [2.778263, 2.780397, 3.945962], [2.759726, 2.77824, 11.813242], [2.756845, 2.78137, 19.681623], [2.838272, 5.404895, 1.934868], [2.8061, 5.417508, 9.806234], [2.793972, 5.417693, 17.669588], [5.53933, 2.581841, 1.93429], [5.516097, 2.613357, 9.813866], [5.501671, 2.612609, 17.67776], [2.731618, 0.142287, 5.951021], [2.713351, 0.138972, 13.820251], [0.02426, 2.946864, 5.937769], [0.003354, 2.943123, 13.812618], [0.002534, 2.975179, 21.668085], [1.063458, 1.666978, 23.34096], [1.081801, 1.653482, 31.624505], [1.081008, 1.651079, 39.934875], [3.850015, 1.102853, 24.167085], [3.864301, 1.113398, 32.474395], [3.862526, 1.11291, 40.786674], [4.020061, 1.152549, 0.285712], [1.621559, 4.444711, 23.338554], [1.617193, 4.435982, 31.624505], [1.615354, 4.435141, 39.9354], [4.401041, 3.890932, 24.162787], [4.399693, 3.895898, 32.474395], [4.397015, 3.894962, 40.787205], [4.422162, 3.99805, 0.276139], [0.458996, 0.12357, 25.826285], [0.463555, 0.122203, 34.127818], [0.458366, 0.121199, 42.439215], [2.231972, 2.904733, 25.83402], [2.235439, 2.904703, 34.127818], [2.229914, 2.901444, 42.430805], [1.081816, 1.652323, 28.326596], [1.081801, 1.653482, 36.631131], [1.066225, 1.657732, 44.931597], [3.863487, 1.115105, 27.477195], [3.864301, 1.113398, 35.781241], [3.85184, 1.101739, 44.095276], [1.614711, 4.435975, 28.325995], [1.617193, 4.435982, 36.631131], [1.61575, 4.436504, 44.929607], [4.39719, 3.897151, 27.476527], [4.399693, 3.895898, 35.781241], [4.396556, 3.889446, 44.100177], [5.046112, 5.450096, 21.673202], [5.016236, 5.427387, 29.976025], [5.017939, 5.427177, 38.284553], [5.037345, 5.442045, 46.600633], [3.246333, 2.645455, 29.976772], [3.246055, 2.644677, 38.284553], [3.215733, 2.653372, 46.554216], [5.52382, 5.559037, 23.747792], [5.523247, 5.55719, 32.04945], [5.521188, 5.555987, 40.362142], [2.727307, 2.771231, 23.768945], [2.740747, 2.77469, 32.04945], [2.738832, 2.773508, 40.358311], [2.795087, 2.783684, -0.092004], [5.521365, 5.557859, 27.901295], [5.523247, 5.55719, 36.206186], [5.519858, 5.554836, 44.521569], [2.73968, 2.775331, 27.904892], [2.740747, 2.77469, 36.206186], [2.726471, 2.767369, 44.497557], [2.799852, 5.34897, 25.828231], [2.804023, 5.348927, 34.127818], [2.798589, 5.346116, 42.436004], [5.456392, 2.565929, 25.823536], [5.459971, 2.566427, 34.127818], [5.453822, 2.562639, 42.441498], [2.684345, 0.177008, 21.677811], [2.677018, 0.201255, 29.975936], [2.677471, 0.200453, 38.284553], [2.677709, 0.174682, 46.587577], [0.020592, 2.983999, 29.975876], [0.021523, 2.982953, 38.284553], [0.003676, 2.971866, 46.602019]]}}, "run_times": ["r²SCAN relaxation of a strained layer in the DFT code, 4 runs (20 atoms): 41 to 85 s each on 16 vCPUs (AMD EPYC, Intel Xeon).", "r²SCAN bands and permittivity of a strained layer in the DFT code, 2 runs (20 atoms): 68 to 309 s each on 16 vCPUs (AMD EPYC, Intel Xeon).", "r²SCAN, HSE06, dielectric-dependent hybrid and spin–orbit levels of a strained layer in the DFT code, 2 runs (20 atoms): 132 to 153 s each on 16 vCPUs (AMD EPYC).", "r²SCAN relaxation of the superlattice (120 atoms): 288 s on 16 vCPUs (Intel Xeon)."]}